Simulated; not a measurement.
{"formula": "Sr3Cr2Ge3O12", "space_group": "Ia-3d", "property": "lattice thermal conductivity", "of": {"temperature_K": 600}, "method": {"name": "the phonons' Boltzmann equation with three-phonon, four-phonon and isotope scattering but none by spins, and wave-like tunnelling between branches, on forces from r²SCAN+U", "program": "The DFT code, phono3py 4.13 and FourPhonon 1.3, with our own scripts for the force constants", "known_error": "In our test of r²SCAN near 300 K on 44 crystals that are bonded in three dimensions, it lay typically 13% above single crystals' measured values and 50% above polycrystals', and one in ten was off by a factor of 2. None of those was a metal or a magnet, or held hydrogen."}, "notes": ["The crystal is taken as perfectly ordered, and any mixing of its elements on one kind of site, as in a solid solution, would usually lower the conductivity, and greatly if their masses differ widely.", "The conductivity is a mean over directions, for the perfect lattice as it is at 0 K, whether or not that survives to this temperature.", "The force constants were fitted to the forces in 18 randomly displaced supercells, with Born charges found by perturbation theory with PBEsol+U, on the crystal as relaxed in that, with a U of 2.8 eV on Cr.", "The forces are those of the antiferromagnetic state that was calculated, at 0 K. Heat that the spins carry is left out, and so is their scattering of phonons. That scattering would lower the lattice's part, above all where the spins are disordered. In our test at 300 K, MnF₂, MnO and MnTe, and NiO and Fe₂O₃ with a U, came out at 0.7 to 1.4 times their measured conductivities, but Cr₂O₃ at 3.4 times.", "The strongest bonds set the cubic forces' share, which says little of a loosely held atom.", "The carriers' medians are weighted by the heat that each mode carries, and that of the free path needn't be the product of the other two. These medians follow whichever modes still carry the heat, so more scattering can raise them.", "Branches are counted from the lowest at each wavevector.", "The phonons' mesh has 125 wavevectors, and a listed mode's share of the heat is that of all its equivalent wavevectors together. The modes nearest Γ also stand for the longer waves that the mesh misses, so their shares, and those of the lowest frequencies, depend on the mesh.", "Tunnelling between branches is in the conductivity, and is left out of the shares of the heat and of the medians.", "The heat capacity and the diffusivity too are the vibrations' alone.", "Wavevectors q are in the reciprocal axes of the conventional cell.", "The remaining notes are on the crystal's structure and ground state.", "In our tests on oxides, the gap in r²SCAN with a U missed measured ones by 0.5 eV on average, and was about as often too wide as too narrow.", "r²SCAN+U can choose the wrong magnetic order, or give one to a crystal that really has none."], "structure": {"cell": {"a": 12.573}, "sites": [["Sr", "24c", 0.125, 0, 0.25], ["Cr", "16a", 0, 0, 0], ["Ge", "24d", 0.375, 0, 0.25], ["O", "96h", 0.0377, 0.0463, 0.6493]], "relaxed_in": "r²SCAN+U (U = 1 eV on Cr)", "starting_structure": "a guess, made by putting other elements into a known structure and scaling its cell"}, "values": {"conductivity_W_per_m_K": 4.5, "isotopically_pure_conductivity_W_per_m_K": 4.7, "conductivity_in_100_nm_grains_W_per_m_K": 3.1, "frequency_below_which_heat_is_carried_in_100_nm_grains_cm-1": {"50%": 71, "90%": 190}, "percent_of_heat_by_the_lowest_three_branches_in_100_nm_grains": 66, "lattice_thermal_diffusivity_mm2_per_s": 1.5, "isochoric_heat_capacity_MJ_per_m3_K": 3.07, "heat_carriers": {"median_free_path_nm": 41, "median_speed_km_per_s": 3.5, "median_lifetime_ps": 11, "percent_of_heat_capacity_that_carries_half_the_heat": 0.37}, "frequency_below_which_heat_is_carried_cm-1": {"50%": 51, "90%": 148}, "percent_of_heat_by_frequency_cm-1": {"0 to 50": 31, "50 to 75": 37, "75 to 100": 16, "100 to 125": 3, "125 to 150": 3, "150 to 175": 3, "175 to 200": 1, "200 to 225": 1, "over 225": 4}, "percent_of_heat_by_branch": {"1": 32, "2": 18, "3": 28, "4": 2, "5": 3, "6": 1, "7 to 240": 16}, "modes_that_carry_the_most_heat": [{"branch": 1, "at": "q = (1/5, 1/5, 0)", "equivalent_wavevectors": 12, "frequency_cm-1": 27, "speed_km_per_s": 3.6, "lifetime_ps": 60, "percent_of_heat": 15.7}, {"branch": 3, "at": "q = (1/5, 1/5, 0)", "equivalent_wavevectors": 12, "frequency_cm-1": 50, "speed_km_per_s": 6.6, "lifetime_ps": 17, "percent_of_heat": 15.5}, {"branch": 3, "at": "q = (2/5, 1/5, 1/5)", "equivalent_wavevectors": 24, "frequency_cm-1": 86, "speed_km_per_s": 6.1, "lifetime_ps": 6.7, "percent_of_heat": 7.6}, {"branch": 1, "at": "q = (2/5, 1/5, 1/5)", "equivalent_wavevectors": 24, "frequency_cm-1": 49, "speed_km_per_s": 3.6, "lifetime_ps": 15, "percent_of_heat": 6.0}, {"branch": 2, "at": "q = (2/5, 1/5, 1/5)", "equivalent_wavevectors": 24, "frequency_cm-1": 51, "speed_km_per_s": 3.8, "lifetime_ps": 11, "percent_of_heat": 4.9}, {"branch": 1, "at": "q = (3/5, 1/5, 0)", "equivalent_wavevectors": 24, "frequency_cm-1": 59, "speed_km_per_s": 3.2, "lifetime_ps": 13, "percent_of_heat": 3.6}, {"branch": 1, "at": "q = (2/5, 0, 0)", "equivalent_wavevectors": 6, "frequency_cm-1": 38, "speed_km_per_s": 3.5, "lifetime_ps": 31, "percent_of_heat": 3.3}, {"branch": 2, "at": "q = (2/5, 0, 0)", "equivalent_wavevectors": 6, "frequency_cm-1": 38, "speed_km_per_s": 3.5, "lifetime_ps": 31, "percent_of_heat": 3.3}], "heat_capacity_weighted_anharmonic_linewidth_percent_of_frequency": 2.4, "cubic_forces_at_classical_thermal_displacements_percent_of_harmonic": 22, "four_phonon_percent_of_heat_carrying_phonons_scattering": 6, "tunnelling_percent_of_conductivity": 23}, "ground_state": {"method": "r²SCAN+U", "program": "dft", "energy_above_hull_meV_per_atom": 0, "magnetic_order": "antiferromagnetic"}, "notes_on_the_results": {"notes": ["The conductivity would be 5% higher without four-phonon scattering, and unchanged in the relaxation-time approximation.", "Our own correction for the longest sound waves, which phono3py's mesh samples poorly, gives 15% of the conductivity.", "The grains' walls are taken to scatter every phonon. The conductivity in grains includes 1.0 W/(m K) of tunnelling, which was calculated again with the walls' scattering added to the modes' widths.", "Tunnelling isn't calculated again for the mean values without four-phonon scattering and with one isotope of each element, but is held at 1.0 W/(m K).", "By the fitted force constants, the lowest optical mode at Γ is 101 cm⁻¹, with 71% of its kinetic energy on Sr and 11% on Ge; and the lowest mode of the waves that double the cell, at N, is 65 cm⁻¹, moving the atoms mostly across the wavevector, with 42% of its kinetic energy on Sr, 24% on Ge, 22% on O and 12% on Cr. A mode can be low because its atoms are heavy, so these shares needn't show which atom is held most loosely.", "A separate calculation of its harmonic spectrum, by frozen waves, found no imaginary mode at its own wavevectors."]}, "run_times": {"this_property": ["Drawing of randomly displaced supercells: 6 s on 4 vCPUs (Intel Xeon).", "r²SCAN+U single point, 22 runs (spin-polarised): from 91 s (320 atoms, 1 k-point) to 7.3 min (400 atoms, 2 k-points) on 16 vCPUs (Intel Xeon), summing to 91 min.", "PBEsol+U single point, 2 runs (80 atoms, spin-polarised): 25 s (3×3×3 k-mesh) and 44 s (4×4×4 k-mesh) on 16 vCPUs (Intel Xeon).", "PBEsol+U relaxation (80 atoms, 3×3×3 k-mesh, spin-polarised, 5 steps): 38 s on 16 vCPUs (Intel Xeon).", "PBEsol+U single point with band energies, 2 runs (80 atoms, 4×4×4 k-mesh, spin-polarised): 55 s (bands at 4 k-points) and 56 s (bands at 8 k-points) on 16 vCPUs (Intel Xeon).", "PBEsol+U DFPT permittivity and Born charges with their ground state (80 atoms, 3×3×3 k-mesh, further k-points of its own for the field's response, spin-polarised): 3.5 min on 16 vCPUs (Intel Xeon).", "phono3py and FourPhonon, phonon Boltzmann transport with three-phonon scattering and randomly sampled four-phonon processes, after a fit of force constants to given forces (80 atoms, 125 three-phonon q-points): 14 min on 16 vCPUs (AMD EPYC).", "Together these used 30 vCPU-hours."]}}